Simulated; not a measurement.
{"formula": "MgCdTeSe", "space_group": "R3m", "property": "point defect", "of": {"defect": "Te on Se's site"}, "method": {"name": "r²SCAN+rVV10 supercell at one k-point, searched from several starting structures in PBEsol, corrected for its size, and set against HSE06's band edges", "program": "VASP 6.6.1, with our DFT code for the band edges and the permittivity, and pydefect 0.10.1 for the correction"}, "notes": ["Charges from +2 to −2 were calculated, in a supercell of 48 atoms whose images lie 11.7 Å apart. There, at one mean-value k-point, away from Γ, VASP relaxed 15 defect structures with PBEsol, and then, with r²SCAN+rVV10, the best at each charge that the defect held. A relaxation stops, often at its first step in the second functional, once it is predicted to gain under 4 meV more in the first or 8 meV in the second, and that gain is counted. One that runs out of steps may have up to 50 meV left. The size correction (after Kumagai and Oba) uses a static permittivity of 8.5.", "An electron that might trap itself beside it wasn't sought. Only the nearest neighbours are listed, so longer bonds may be left out.", "The remaining notes are on the crystal's structure and ground state.", "The gap in r²SCAN+rVV10 is typically 20 to 30% too narrow, by our tests.", "With spin–orbit coupling a gap in r²SCAN+rVV10 is usually too narrow, so it needn't be nearer the real one than the gap without."], "caution": "Some of these results are doubtful; see the notes after them.", "structure": {"cell": {"a": 4.409, "c": 21.656}, "sites": [["Mg", "3a", 0, 0, 0], ["Cd", "3a", 0, 0, 0.4864], ["Te", "3a", 0, 0, 0.8709], ["Se", "3a", 0, 0, 0.364]], "relaxed_in": "r²SCAN+rVV10", "starting_structure": "a calculated one from the Alexandria database"}, "values": {"host_band_gap_eV": 1.83, "stable_charges": [0], "transition_levels": [], "formation_energy_with_fermi_level_at_valence_band_top_eV": {"0": -0.35}, "formation_energy_with_fermi_level_in_mid_gap_eV": -0.35, "growth_for_these_energies": {"favours_the_defect": "most", "chemical_potentials_from_elements_at_0_K_eV": {"Te": -0.09, "Se": -0.98}, "in_equilibrium_with": ["the phases into which the crystal would decompose, in its place", "solid MgSe from the Materials Project", "solid MgTe from the Materials Project"]}, "opposite_growth": {"chemical_potentials_from_elements_at_0_K_eV": {"Te": 0.0, "Se": -0.42}, "in_equilibrium_with": ["the phases into which the crystal would decompose, in its place", "solid CdTe from the Materials Project", "solid CdSe from the Materials Project"], "adds_to_formation_energy_eV": 0.47}}, "ground_state": {"method": "r²SCAN+rVV10", "program": "our DFT code", "energy_above_hull_meV_per_atom": 72, "magnetic_order": "none"}, "notes_on_the_results": {"notes": ["Its formation energy is below zero at every Fermi level, so either the crystal takes up this defect in bulk, or a competing phase that would limit it isn't listed.", "Aligned by the mean electrostatic potential, HSE06's valence-band top lies 0.24 eV below r²SCAN+rVV10's, and its conduction-band bottom 0.10 eV above r²SCAN+rVV10's, whose gap is 1.48 eV with the supercell's settings. These values leave out spin–orbit coupling, which narrows the ground state's gap by 0.26 eV. Unless it is said below, a deep level stays put while those edges move, so its depth changes by that edge's shift.", "The defect is neutral at every Fermi level, with no level in the gap.", "At a charge of 0, it has 1 Cd at 2.79 Å and 3 Mg at 2.80 Å, where Se had 3 Mg at 2.63 Å and 1 Cd at 2.65 Å.", "These energies put the crystal 72 meV per atom above its competing phases of other formulas, so it is taken as level with them, which narrows the chemical potentials' range or fixes them.", "No growth is in equilibrium with so unstable a crystal. Its own atoms' chemical potentials are on average 0.07 eV higher than those that are used, and one element's may be many times that, which would shift the formation energies, but not the levels."], "on_the_method": {"known_error": "This sort of defect wasn't checked systematically, but donors' levels deeper than 0.1 eV were 0.4 eV from measured ones on average, and anion vacancies' 0.6 eV; formation energies were 0.5 eV off for Schottky and Frenkel pairs, nearly all in halides, and a like calculation of neutral oxygen vacancies was 0.8 eV off."}}, "run_times": {"this_property": ["Our DFT code, r²SCAN single point, 2 runs (4 atoms): 7 s (108 k-points) and 10 s (338 k-points) on 4 vCPUs (AMD EPYC).", "Our DFT code, r²SCAN single point with band energies, 2 runs (4 atoms, 108 k-points): 6 s (bands at 3 k-points) and 11 s (bands at 68 k-points) on 4 vCPUs (AMD EPYC).", "Our DFT code, HSE06 single point (4 atoms, 108 k-points): 18 s on 16 vCPUs (AMD EPYC).", "Our DFT code, r²SCAN single point with band energies (4 atoms, 196 k-points, bands at 4 k-points): 11 s on 4 vCPUs (Intel Xeon Platinum 8124M).", "Our DFT code, r²SCAN DFPT Γ-point phonons, permittivity and Born charges with their ground state (4 atoms, 108 k-points, 256-point k-mesh for the density and further k-points of its own for the field's response): 78 s on 4 vCPUs (Intel Xeon 6975P-C).", "pydefect, finite-size charge corrections, 12 runs: 2 to 3 s each on 4 vCPUs, summing to 26 s.", "Its runs, timed or not, include those on the perfect crystal, and any on an element, but not those behind its hull of competing phases."]}}